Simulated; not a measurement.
{"material": "R3c LiNbO₃(11-20) on Fm-3m NiSi₂(110)", "what": "A dielectric film's permittivity, and the inverse capacitance of its ideal interface, calculated in r²SCAN+rVV10", "check_against_measurements": "The interface capacitance from this method failed its check against measurements, so it is only an ideal, abrupt interface's and shouldn't be taken for a real device's. On six measured capacitors it did worse than guessing, being about 60 m²/F too low for two of amorphous Al₂O₃, for which sapphire stood in, and from 7 too low to 9 too high for the others. The permittivities were far better than guessing, but also missed the bars that were set beforehand: the static one through a few crystals with soft modes, and the electronic one narrowly.", "cell": {"method": "Both lattices are from r²SCAN+rVV10 in VASP, and the electrode is strained to fit the film. This is the pair's smallest fit, whose faces needn't be those that would grow. The learned potential PET-MAD, with D3's dispersion, relaxed 32 placings and chose the endings and how the two lie. r²SCAN+rVV10 in our DFT code then relaxed the stack to 0.01 eV/Å, within any symmetry that it nearly had, and with the electrode's last 3 Å held where that potential left it. The DFT runs have no spin. It wasn't searched for unstable modes, and nothing tests whether the two would react.", "film": {"bulk_lattice_lengths_A": [5.112, 5.112, 13.817], "atoms": 90, "thickness_between_outer_atoms_A": 22.4, "plane_at_the_interface_before_relaxing": "3 O"}, "electrode": {"bulk_lattice_lengths_A": [5.375, 5.375, 5.375], "atoms": 30, "thickness_between_outer_atoms_A": 7.6, "plane_at_the_interface_before_relaxing": "2 Ni and 4 Si", "strain_in_the_plane": "+5.0% and −4.9%"}, "shortest_distance_across": "1.68 Å, from the electrode's Si to the film's O"}, "with_frozen_ions": {"method": "r²SCAN+rVV10, with electrons and then holes drawn in by a charged sheet over the film. The ions are frozen.", "program": "our DFT code", "no_value": "The gate changed the filling of the film's own levels by more than our limit, which is 2% of the added carriers, with both electrons and holes. That says nothing of a real stack's leakage, since this functional's gaps are too narrow and the levels may belong to the film's cut faces."}, "bulk_crystal": {"method": "The dielectric response of the film's bulk crystal in r²SCAN+rVV10, along the film's normal, at 0 K and in a fixed cell", "program": "our DFT code", "known_error": "Against measurements, the electronic value was 5% too high on average (41 crystals). The static one was a median of 5% off (43), but up to 60% too high where a mode is soft, and over three times too high in rutile.", "pressure_at_this_lattice_GPa": 0.4, "static_permittivity": 39.0, "electronic_permittivity": 5.04}, "structure": {"about": "As relaxed above. The first 90 atoms are the film's.", "cell_in_the_plane_A": [[5.47, 0.0], [0.692, 7.455]], "symbols": "O O O Li Li Nb Nb O O O O O O Li Li Nb Nb O O O O O O Li Li Nb Nb O O O O O O Li Li Nb Nb O O O O O O Li Li Nb Nb O O O O O O Li Li Nb Nb O O O O O O Li Li Nb Nb O O O O O O Li Li Nb Nb O O O O O O Li Li Nb Nb O O O Ni Si Si Ni Si Si Ni Si Si Ni Si Si Ni Si Si Ni Si Si Ni Si Si Ni Si Si Ni Si Si Ni Si Si", "positions_A": "1.66 2.86 37.57; 5.58 6.01 37.43; 2.94 0.44 37.32; 0.52 0.13 36.85; 0.45 4.11 36.86; 4.03 6.11 36.53; 3.04 2.26 36.66; 3.82 4.15 36.54; 5.07 1.77 35.82; 2.15 6.46 35.58; 4.79 6.56 34.89; 2.35 1.95 34.97; 0.88 4.13 34.75; 2.93 3.70 33.92; 2.66 0.15 34.01; 0.39 2.16 34.18; 1.05 5.88 34.08; 0.61 0.44 33.44; 2.74 5.53 33.11; 4.47 2.82 33.12; 1.77 2.80 32.50; 5.52 5.62 32.40; 3.31 0.41 32.17; 0.04 0.06 31.54; 0.34 3.79 31.54; 3.71 5.88 31.47; 3.22 2.17 31.51; 3.72 4.12 30.84; 5.15 1.84 30.61; 2.19 6.53 30.50; 4.90 6.55 29.92; 2.42 1.85 29.84; 0.97 4.13 29.61; 3.07 3.77 28.94; 2.73 0.06 28.94; 0.52 2.15 28.97; 0.92 5.89 28.96; 0.63 0.41 28.28; 2.79 5.56 28.03; 4.55 2.82 27.96; 1.82 2.81 27.38; 5.53 5.58 27.30; 3.37 0.40 27.05; 0.01 0.06 26.40; 0.35 3.78 26.40; 3.65 5.88 26.39; 3.28 2.16 26.40; 3.73 4.13 25.72; 5.19 1.84 25.48; 2.18 6.53 25.39; 4.91 6.54 24.81; 2.46 1.85 24.73; 0.99 4.13 24.49; 3.09 3.76 23.83; 2.74 0.07 23.83; 0.56 2.16 23.84; 0.90 5.89 23.84; 0.65 0.40 23.17; 2.80 5.56 22.92; 4.58 2.81 22.83; 1.85 2.81 22.26; 5.54 5.57 22.17; 3.39 0.39 21.93; 0.03 0.10 21.29; 0.37 3.74 21.26; 3.66 5.87 21.29; 3.31 2.15 21.27; 3.72 4.13 20.60; 5.19 1.85 20.35; 2.16 6.54 20.30; 4.90 6.56 19.68; 2.46 1.86 19.62; 0.96 4.12 19.34; 3.08 3.65 18.69; 2.76 0.17 18.72; 0.55 2.16 18.65; 0.93 5.92 18.79; 0.71 0.37 18.04; 2.85 5.51 17.91; 4.54 2.71 17.70; 1.83 2.75 17.09; 5.63 5.62 17.03; 3.29 0.36 16.66; 0.26 0.08 16.07; 0.37 3.66 16.10; 3.77 5.93 16.39; 3.27 2.24 15.92; 3.88 4.13 15.61; 5.21 1.79 15.22; 2.23 6.26 15.15; 3.70 3.98 6.11; 5.34 5.80 6.00; 2.40 5.88 6.00; 1.14 5.84 8.04; 2.33 3.91 7.90; 5.07 4.04 7.90; 3.70 3.97 9.85; 5.22 5.77 9.84; 2.52 5.89 9.84; 1.14 5.82 11.72; 2.35 3.91 11.75; 5.06 4.04 11.75; 3.71 3.96 13.58; 5.18 5.80 13.55; 2.55 5.95 13.53; 3.35 0.25 6.11; 4.99 2.08 6.00; 2.06 2.15 6.00; 0.79 2.11 8.04; 1.99 0.18 7.90; 4.72 0.31 7.90; 3.36 0.25 9.83; 4.90 2.06 9.87; 2.17 2.18 9.85; 0.80 2.13 11.79; 1.93 0.19 11.67; 4.77 0.29 11.68; 3.35 0.25 13.37; 4.85 1.96 13.59; 2.19 2.17 13.61"}, "run_times": ["structure search with the learned potential PET-MAD and D3 (120 atoms): 369 s on 16 vCPUs (AMD EPYC).", "r²SCAN+rVV10 relaxation of the stack in our DFT code (120 atoms): 571 s on 16 vCPUs (AMD EPYC).", "r²SCAN+rVV10 gating of the stack with frozen ions in our DFT code, 2 runs (120 atoms): 487 to 518 s each on 16 vCPUs (AMD EPYC).", "r²SCAN+rVV10 dielectric response of the bulk crystal in our DFT code (10 atoms): 44 s on 16 vCPUs (AMD EPYC)."]}